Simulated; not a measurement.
{"film": "amorphous In–Ga–Zn oxide (In:Ga:Zn = 4:1:1)", "defect": "one added F", "series": "Added F atoms in amorphous In–Ga–Zn oxide (In:Ga:Zn = 4:1:1), from site to site", "method": "Plane-wave PAW DFT in our DFT code, at the one k-point (¼, ¼, ¼) and at the film's own fixed lattice. r²SCAN found the structures, with the middle of a smooth cutoff at 330 eV in the searches and then at 540 eV. HSE06, DD-PBE0 and HISS are single points at those structures, at 510 eV. DD-PBE0 has 1/ε∞ = 0.257 of exact exchange, by the film's calculated ε∞, and HISS is a double range-separated hybrid. An even number of electrons was relaxed without spin, and then tested for a lower magnetic state in r²SCAN, but not in the hybrids. \"HSE06, relaxed\" is no single point, but has each structure converged again in HSE06. At each charge DFT relaxed starting structures about the site. Where a first round of those gave a form of the wanted sort, with an even number of electrons, a learned potential proposed more. The lowest form of that sort was taken, which needn't be the lowest in the cell. Where hops were searched, it then settled, step by step, into any lower minimum that it reaches with its charge kept, either over less than 0.2 eV or, if that minimum is no hop away, by a way no higher than its lowest hop. The film wasn't annealed about it. Only the ion F⁻ was searched, between the film's atoms or in the place of an O that it pushes out. The first starts lay within about 3.5 Å of the chosen O, and were followed wherever they relaxed to. A formation energy has the Fermi level at the same method's conduction edge, counts F from ½F₂ at rest, and has Kumagai and Oba's correction for a charge's images. The edges are from a 2×2×2 mesh through Γ. Electrons that spread over more than a quarter of the atoms are the band's, and give no value. Atoms' charges and spins, lengths and harmonic wavenumbers are r²SCAN's, the last with all but the defect's own atoms held. A free energy adds the ideal gases, those atoms' modes and an O₂'s spin states, less the chosen O's three modes for each O of the film that those atoms include or replace, and no other change in the film's vibrations or edges. To see whether the glass itself had relaxed, each of r²SCAN's forms was undone and relaxed, which can miss a gain. A form one hop away wasn't, and may include one. It's the end of a hop that was recorded, and others may end lower. In, Ga and Zn count as bonded to O, F or N within 2.65, 2.35 and 2.5 Å, and to Cl within 0.35 more. Two anions are bonded within 2.1 Å, or 2.3 with Cl. A metal's count of O leaves out an added O₂. Its bond to O is broken or made if it passes that length by 0.15 Å on both sides. Coordinates are in Å from the middle of the defect's anions, or from the O that has most of a lone hole, as are a form's distances to the chosen site and to other forms. The film's change leaves out any atom that is added or taken out, with its bonds.", "film's_making": "The film is modelled by 7 cubic, periodic and stoichiometric cells of 174 atoms, with no surface and no hydrogen of their own. A learned potential cooled each from a melt, at 10 K/ps from 1,900 to 700 K, at no pressure. 1 more of this film's cells was dropped for beginning to crystallise. r²SCAN relaxed the cells to zero pressure, though a cube keeps a shear stress of about 1 GPa, and aged them: it put a vacancy (neutral, and +2) or a proton at each O, or a hydride beside each metal atom, relaxed, undid that and relaxed again, and kept any form that was over 0.04 eV lower with no O–O or metal–metal bond. A wider search can still find lower ones. A sputtered or ALD film isn't made so, and its structure may differ.", "known_errors": "At 30 sites of ten such defects in three compositions, r²SCAN's search was repeated with up to twice the starts and other random shakes. Of their 55 forms, 51 kept their energy within 0.05 eV. The other four differed by 0.3 to 0.5 eV (20 to 35% of r²SCAN's mean gap), two each way, so a search can miss a lower form. In cells four times as large, relaxed again in r²SCAN at the lower cutoff and with no new search, 55 formation energies moved by 0.13 eV, and 39 levels by 0.12 (root mean squares; both about 9% of that gap). Those of charged added O, of two holes and of two trapped electrons moved by up to 0.5. At the same structures, 16 r²SCAN levels differed in VASP by 0.04 eV, and 47 formation energies by 0.08 (root mean squares; 3 and 6% of that gap).", "lab_check": "No energy or level of this defect in an amorphous film was compared with a measurement, so those and their trends with composition are unchecked. In crystals, the enthalpies of making ZnF₂ and GaF₃ from their metals' oxides and F₂, with O₂ given off, were compared with measured ones, at 298 K and with r²SCAN's harmonic modes. HSE06's were 2.5% off (0.05 eV for each F; a root mean square), within our bar of 0.2 eV, r²SCAN's and DD-PBE0's 3%, and HISS's 6%. HSE06's gap of amorphous InGaZnO₄ is 21% under measured ones, and DD-PBE0's and HISS's are 8 to 9% over.", "cell": {"atoms": "In48 Ga12 Zn12 O102", "side_Å": 13.17, "film's_density_g/cm³": 6.37}, "site": "cell 6, site 170, an O that was chosen at random, apart from its cell's others", "cell's_gap_eV": {"r²SCAN": 1.11, "HSE06": 2.15, "DD-PBE0": 2.91, "HISS": 3.1, "HSE06, relaxed": 2.23}, "calculated_static_permittivity_in_the_correction": 14.0, "charges": [{"charge": "−1", "starting_structures": "54", "it_is": "a fluoride ion", "its_anions": [{"atom": "F", "its_metals_(and_how_many_O_each_has)": "Zn at 2.02 Å (3 O), Zn at 2.14 Å (4 O), In at 2.26 Å (6 O)", "Bader_charge_e": -0.8}], "from_the_chosen_site_Å": 5.32, "film's_change": {"furthest_move": "O by 2.32 Å", "move_over_0.5_Å": "3 O, 1 Zn and 1 In", "bonds_broken": "4 In–O and 2 Zn–O", "bonds_made": "4 In–O and 1 Zn–O"}, "atoms_within_3.5_Å_xyz": "F 0.00 0.00 0.00; Zn -0.98 1.72 0.42; Zn 0.13 -1.80 1.14; In 2.16 0.08 -0.65; O 2.12 -1.51 0.69; O -2.41 1.22 -0.88; O -1.94 -1.93 0.83; O 2.28 1.71 0.75; O -2.14 0.91 1.90; O 1.59 1.49 -2.08; O 1.47 -2.07 -1.96; O -0.78 -0.48 -3.12; O -0.07 -1.21 3.02; In -3.33 -0.25 0.45; O -0.16 3.14 1.29; Ga -2.10 0.68 -2.66; Ga -0.96 0.37 3.31; Ga -0.23 -2.20 -2.68", "its_own_atoms'_wavenumbers_cm⁻¹": [365, 267, 182], "formation_energy_eV": {"r²SCAN": -3.16, "HSE06": -3.18, "DD-PBE0": -3.54, "HISS": -3.93, "HSE06, relaxed": -3.21}, "of_which_the_images'_correction_in_r²SCAN_eV": 0.04, "to_add_for_a_free_energy_eV": {"against": "1 bar of F₂", "100 °C": 0.32}}], "notes": ["At charge −1, this is the form into which it settled while its hops were searched, 0.03 eV under the first search's lowest in r²SCAN.", "At charge −1, the film doesn't go back once the defect is undone, but in r²SCAN stays 0.14 eV over where it began."], "note_on_the_runs": "A run of rough relaxations has up to four, with the time of all and the steps of the longest.", "run_times": ["rough r²SCAN relaxations of a search, in our DFT code, 17 runs (174 to 175 atoms): 235 to 1,510 s each on 4 vCPUs (AMD EPYC, Intel Xeon).", "relaxations with a learned potential, and not DFT (175 atoms): 6 s on one shared H100.", "r²SCAN relaxation and single point, in our DFT code, 4 runs (174 to 175 atoms): 266 to 570 s each on 8 vCPUs (AMD EPYC, Intel Xeon).", "single points in HSE06, DD-PBE0, HISS, with the search for lower states, in our DFT code (175 atoms): 43 s on one H100.", "HSE06 relaxation and single point, in our DFT code (175 atoms): 24 s on one H100.", "r²SCAN force constants by finite differences, in our DFT code, 3 runs (174 to 175 atoms): 232 to 379 s each on 8 vCPUs (AMD EPYC, Intel Xeon).", "the molecule F₂ in each method, with its modes, in our DFT code (2 atoms): 210 s on 8 vCPUs (Intel Xeon).", "single points in HSE06, DD-PBE0, HISS, with the search for lower states, in our DFT code (175 atoms): 887 s on 16 vCPUs (AMD EPYC).", "HSE06 relaxation and single point, in our DFT code (175 atoms): 457 s on 16 vCPUs (AMD EPYC).", "rough r²SCAN relaxations of a search, in our DFT code (174 atoms): 61 s on 8 vCPUs (AMD EPYC).", "single points in HSE06, DD-PBE0, HISS, with the search for lower states, in our DFT code (174 atoms): 40 s on one H200.", "HSE06 relaxation and single point, in our DFT code (174 atoms): 30 s on one H200.", "single points in r²SCAN, HSE06, DD-PBE0, HISS, with the search for lower states, in our DFT code (174 atoms): 136 s on one H200.", "single points in HSE06, with the search for lower states, in our DFT code (174 atoms): 39 s on one H200."]}